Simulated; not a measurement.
{"formula": "Cs2CaGeI6", "space_group": "P4/mmm", "property": "relaxed structure and formation energy", "method": {"name": "r²SCAN+rVV10", "program": "our DFT code"}, "notes": ["A learned potential took the relaxation's first steps, and DFT finished it. No distortion of lower symmetry was looked for, except any that an order of spins or orbitals brings, so the crystal may be unstable against one.", "The values with spin–orbit coupling rest on a further run, with no atom moved. All the others leave it out. In our tests on six compounds, our DFT code and VASP differed by 0.01 eV per atom on average in the coupling's effect on the formation energy.", "The hull is built from a list of measured and predicted phases of these elements, in the same method. Most of those were relaxed by a learned potential and then loosely by DFT, which in a few left the potential's cell as it was.", "A label such as I1 counts that element's sites, in the structure's order.", "The formation energy is relative to bcc Cs, fcc Ca, diamond Ge and solid I₂.", "Our list of phases has no other structure of this formula, so none was compared.", "The gap of a halide in r²SCAN+rVV10 is typically 25 to 35% too narrow, by our tests.", "With spin–orbit coupling a gap in r²SCAN+rVV10 is usually too narrow, so it needn't be nearer the real one than the gap without."], "values": {"formation_energy_eV_per_atom": -1.363, "energy_above_hull_meV_per_atom": 32, "cohesive_energy_eV_per_atom": 3.02, "band_gap_eV": 1.25, "gap_is_direct": false, "least_direct_gap_eV": 1.29, "density_g_per_cm3": 4.37, "volume_Å3_per_atom": 43.27, "magnetic_order": "none", "formation_energy_with_spin_orbit_eV_per_atom": -1.349, "band_gap_with_spin_orbit_eV": 1.06, "least_direct_gap_with_spin_orbit_eV": 1.09, "dimensions_of_bonding": 3, "is_polar": false, "nearest_neighbours_Å": {"Ge–I": 2.94, "Ca–I": 3.0, "Cs–I": 4.2}, "neighbours": {"Cs": "12 I (4 at 4.20, 4 at 4.24 and 4 at 4.30 Å) [CsI₁₂ cuboctahedron]", "Ca": "6 I (4 at 3.00 and 2 at 3.09 Å) [CaI₆ octahedron]", "Ge": "6 I (2 at 2.94 and 4 at 3.00 Å) [GeI₆ octahedron]", "I1": "2 Ge at 3.00 Å (180° apart) and 4 Cs at 4.20 Å", "I2": "2 Ca at 3.00 Å (180° apart) and 4 Cs at 4.30 Å", "I3": "1 Ge at 2.94 Å, 1 Ca at 3.09 Å and 4 Cs at 4.24 Å"}, "lowest_mixture_of_other_formulas": [{"formula": "CsCaI3", "space_group": "Pnma", "share_of_atoms": 0.5, "formation_energy_eV_per_atom": -1.859, "structure_is_from": "the Materials Project"}, {"formula": "CsGeI3", "space_group": "R3m", "share_of_atoms": 0.5, "formation_energy_eV_per_atom": -0.933, "structure_is_from": "the Materials Project"}], "energy_above_that_mixture_meV_per_atom": 32}, "structure": {"cell": {"a": 5.992, "c": 12.051}, "sites": [["Cs", "2g", 0, 0, 0.2557], ["Ca", "1c", 0.5, 0.5, 0], ["Ge", "1d", 0.5, 0.5, 0.5], ["I", "2e", 0, 0.5, 0.5], ["I", "2f", 0, 0.5, 0], ["I", "2h", 0.5, 0.5, 0.2562]], "relaxed_in": "r²SCAN+rVV10", "before_relaxation": {"source": "a calculated one from the Alexandria database", "space_group": "P4/mmm", "cell": {"a": 6.107, "c": 12.282}, "sites": [["Cs", "2g", 0, 0, 0.2573], ["Ca", "1c", 0.5, 0.5, 0], ["Ge", "1d", 0.5, 0.5, 0.5], ["I", "2e", 0, 0.5, 0.5], ["I", "2f", 0, 0.5, 0], ["I", "2h", 0.5, 0.5, 0.2566]]}}, "notes_on_the_results": {"notes": ["Through its 6 I, Ca shares corners with 4 Ca (Ca–I–Ca 180°) and 2 Ge. Through its 6 I, Ge shares corners with 2 Ca and 4 Ge (Ge–I–Ge 180°). That count leaves out Cs.", "No moments survive from a start with parallel spins.", "The band gap is indirect, from A to M. At their nearest, the two edges' k-points lie 0.26 Å⁻¹ apart. The least direct gap lies at A."], "on_the_method": {"known_error": "On compounds with a large volume per atom in our tests, it missed measured formation enthalpies by 0.06 eV per atom and volumes by 1.7% on average. Its competing phases and elements may have used any of our builds. Put on one zero, their energies agreed within 0.13 meV per atom in nine of ten, but about one magnetic run in fifty ended in another state."}}, "run_times": {"relaxation_and_ground_state": ["The learned potential PET-MAD, first guess at the structure, which DFT may not use (10 atoms): 8 s on 4 vCPUs (AMD EPYC).", "Our DFT code, r²SCAN+rVV10 single point, 2 runs (10 atoms): 11 s (16 k-points) and 32 s (32 k-points, spin-polarised) on 4 vCPUs (Intel Xeon).", "Our DFT code, r²SCAN+rVV10 relaxation (10 atoms, 32 k-points, 6 steps): 27 s on 4 vCPUs (Intel Xeon).", "Our DFT code, r²SCAN+rVV10 relaxation (10 atoms, 100 k-points, 2 steps): 7 s on 16 vCPUs (Intel Xeon).", "Our DFT code, r²SCAN+rVV10 single point with band energies, 6 runs (10 atoms, 32 k-points): from 15 s (bands at 12 k-points) to 32 s (bands at 25 k-points) on 4 vCPUs (Intel Xeon), summing to 2.0 min.", "Our DFT code, r²SCAN+rVV10+SOC single point with band energies, 2 runs (10 atoms, 16 k-points): 14 s (bands at 8 k-points) and 41 s (with a search for the band edges over many further k-points) on 16 vCPUs (Intel Xeon).", "Together these used 30 vCPU-minutes."]}}